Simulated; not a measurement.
{"formula": "Cs4PbGe3Cl12", "space_group": "Im-3m", "property": "Bader charges", "method": {"name": "r²SCAN+rVV10, with Bader's analysis of the density", "program": "our DFT code", "known_error": "In our tests on over 100 crystals, our DFT code's and VASP's mean charges of an element differed by 0.01 e in the median, and by about 0.3 e at most, in perchlorates, where our DFT code's match a calculation with all the electrons."}, "notes": ["A Bader charge is not an oxidation state: in a salt it's usually smaller, and in an alloy it also counts how the atoms share the space.", "Our own script averages the atoms' charges, and gives any maximum of the density on a bond between two like atoms of a non-metal or metalloid to those atoms.", "The values leave out spin–orbit coupling.", "The remaining notes are on the crystal's structure and ground state.", "Without spin–orbit coupling, the gap in r²SCAN+rVV10 of a compound of Pb, Bi or Po can be far wider than the real one, as it is in PbTe and Bi₂Te₃.", "With spin–orbit coupling a gap in r²SCAN+rVV10 is usually too narrow, so it needn't be nearer the real one than the gap without."], "structure": {"cell": {"a": 10.671}, "sites": [["Cs", "8c", 0.25, 0.25, 0.25], ["Pb", "2a", 0, 0, 0], ["Ge", "6b", 0, 0.5, 0.5], ["Cl", "12d", 0.25, 0, 0.5], ["Cl", "12e", 0.2603, 0, 0]], "relaxed_in": "r²SCAN+rVV10", "starting_structure": "a calculated one from the Alexandria database"}, "values": {"mean_charges_e": {"Cs": 0.89, "Pb": 1.29, "Ge": 1.18, "Cl": -0.7}, "mean_basin_volumes_Å3": {"Cs": 38.9, "Pb": 21.9, "Ge": 15.7, "Cl": 31.9}}, "ground_state": {"method": "r²SCAN+rVV10", "program": "our DFT code", "energy_above_hull_meV_per_atom": 28, "magnetic_order": "none"}, "run_times": {"this_property": ["Our DFT code, r²SCAN+rVV10 single point with Bader charges (20 atoms, 4×4×4 k-mesh): 46 s on 4 vCPUs (Intel Xeon)."]}}